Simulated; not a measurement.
{"material": "amorphous Si₇₀N₃₀ at 2.450 g/cm³", "family": "covalent amorphous films", "design": {"base": "Si", "second": "N", "second_percent": 30, "third": null, "third_percent": 0, "fourth": null, "fourth_percent": 0, "packing": 94}, "nominal_atomic_percent": {"N": 30.0, "Si": 70.0}, "method": "One cell of this glass, which learned potentials quenched from the melt and DFT then relaxed. One cell's values scatter about the glass's. Springs hindered gas molecules from forming while it was hot, and where there is Si they also hinder any O from bonding to C or H. The density is an input. So fast a quench leaves far more dangling bonds than a real film has, and the composition may really crystallise or unmix. VASP then calculated the cells in r²SCAN+rVV10 at one k-point, without spin. A cell counts as relaxed if no force is over 0.15 eV/Å. A learned potential proposes how the ions follow a strain or a field, and directions in which it slides are pinned. That can leave one cell's modulus a fifth too high. The moduli are Voigt's averages, an upper bound. Neighbours are counted within 0.4 Å of the sum of their covalent radii but not across four-membered rings, and their means are over the atoms other than hydrogen. The mean bond length averages each kind of bond's median, and leaves out bonds to hydrogen. The formation energy is from the elements' crystals and molecules, whose runs had their own cutoff and k-meshes, with no correction. The electrons' responses are plain r²SCAN's. The spectrum is of independent electrons on a finer mesh, with the empty bands raised by HSE06's shift. The index is at 633 nm, from ε∞ in a finite field, with that spectrum's dispersion. A defect's absorption can pull a cell's index below √ε∞.", "check_against_measurements": {"summary": "Against measurements on deposited films, at their measured densities, this method's mean error, and its root-mean-square error in a change, were: Young's modulus 15% high and 31% (9 cases, and 4 with no value); index 31% high and 76% (10 cases, and 7 with no value); dielectric constant κ 4% low and 23% (13 cases, and 1 with no value). Over amorphous materials of all sorts, they were 1% high and 2% for 50 bond lengths, and 1% high and 13% for 53 coordination numbers. The index did no better than predicting no change. No formation energy or thermal conductivity was compared.", "properties": {"Young's modulus": {"bar": "missed, with an error in a change of 31%, against a bar of 22% and 143% for predicting no change", "least_change_taken_as_resolved": "37%"}, "dielectric constant κ": {"bar": "missed, with an error in a change of 23%, against a bar of 15% and 40% for predicting no change", "least_change_taken_as_resolved": "27%"}, "mean bond length": {"bar": "missed, with an error in a change of 2.7% among films, against a bar of 2% and 22% for predicting no change", "least_change_taken_as_resolved": "4%"}, "mean coordination number": {"bar": "missed, with an error in a change of 13% (15% among films), against a bar of 10% and 69% for predicting no change", "least_change_taken_as_resolved": "17%"}}, "failed": {"refractive index": "an error in a change of 76%, against a bar of 3.5% and 18% for predicting no change"}}, "atoms_in_the_cell": {"N": 30, "Si": 70}, "density_g_per_cm3": 2.45, "youngs_modulus_gpa": 149.481, "mean_coordination": 3.64, "mean_bond_length_angstrom": 2.077, "formation_energy_ev_per_atom": -0.346, "pressure_gpa": -3.184, "static_dielectric_constant": 13.533, "refractive_index": 3.587, "bulk_modulus_gpa": 91.166, "shear_modulus_gpa": 60.927, "electronic_dielectric_constant": 10.394, "hse06_gap_between_levels_at_gamma_ev": 1.16, "failures": [], "structure_from_the_learned_potential": {"cubic_cell_side_angstrom": 11.738, "positions_angstrom": {"N": [[7.325, 10.241, 6.102], [7.255, 4.321, 10.684], [3.752, 2.553, 6.838], [5.872, 5.4, 8.098], [10.577, 7.423, 8.699], [4.605, 0.295, 9.745], [6.452, 3.293, 6.295], [8.446, 8.218, 4.619], [11.518, 3.898, 5.104], [7.052, 6.002, 5.531], [8.412, 10.321, 8.573], [9.882, 6.104, 6.1], [1.746, 4.124, 10.054], [5.693, 2.752, 8.952], [9.254, 11.095, 4.23], [3.932, 2.569, 11.205], [3.018, 5.312, 7.865], [9.05, 5.471, 8.732], [4.464, 4.976, 5.622], [7.513, 1.146, 5.023], [10.073, 9.776, 6.419], [11.015, 6.191, 3.472], [8.066, 7.802, 7.454], [0.272, 5.067, 7.632], [6.569, 1.641, 11.356], [4.494, 5.078, 10.175], [5.714, 0.58, 7.143], [4.19, 7.706, 8.858], [3.048, 4.756, 0.917], [1.37, 6.831, 9.527]], "Si": [[0.005, 11.397, 11.225], [2.828, 1.028, 6.891], [8.293, 10.534, 10.271], [8.892, 0.658, 1.471], [11.258, 2.337, 4.204], [10.337, 11.091, 2.839], [10.027, 2.466, 9.594], [11.7, 5.49, 1.965], [10.153, 1.349, 7.355], [3.328, 3.706, 2.375], [1.978, 9.324, 6.353], [5.444, 2.29, 7.294], [5.963, 4.361, 9.512], [11.536, 7.365, 10.159], [9.075, 2.98, 1.626], [2.203, 10.025, 8.686], [8.771, 9.808, 5.249], [4.449, 11.438, 8.11], [9.264, 0.995, 4.992], [5.218, 9.177, 8.703], [4.784, 11.05, 4.021], [1.007, 4.764, 5.997], [8.072, 8.315, 10.963], [10.497, 5.905, 7.739], [6.967, 2.749, 4.7], [4.342, 9.582, 0.694], [9.608, 0.561, 11.011], [10.264, 5.973, 0.077], [6.104, 9.62, 10.887], [3.282, 4.167, 11.026], [0.724, 2.683, 9.969], [0.223, 11.112, 8.952], [11.44, 3.076, 1.933], [11.567, 9.727, 5.517], [0.872, 1.662, 0.367], [2.644, 11.228, 5.039], [8.507, 4.091, 3.615], [8.992, 7.703, 1.247], [7.458, 7.88, 3.135], [8.825, 7.244, 8.935], [5.121, 8.942, 2.895], [10.332, 5.133, 4.674], [11.653, 7.837, 3.859], [0.373, 9.145, 0.0], [1.561, 5.303, 8.789], [3.386, 11.249, 10.766], [6.029, 4.98, 6.434], [8.959, 4.532, 10.197], [0.757, 1.418, 7.938], [2.543, 8.205, 0.22], [3.458, 7.142, 3.351], [6.85, 5.741, 3.77], [8.371, 7.021, 5.941], [10.854, 8.966, 1.956], [7.129, 3.164, 0.321], [7.31, 9.355, 7.606], [5.201, 1.791, 10.285], [2.629, 8.032, 9.672], [6.671, 0.216, 0.66], [5.649, 2.906, 2.495], [4.552, 5.159, 3.887], [9.926, 10.775, 7.825], [3.166, 1.375, 0.539], [4.853, 0.703, 2.111], [4.362, 6.007, 8.696], [2.258, 6.227, 1.482], [0.45, 0.066, 4.242], [6.445, 11.673, 5.697], [1.839, 7.223, 5.074], [3.203, 4.184, 6.529]]}}, "structure_relaxed_by_dft": {"cubic_cell_side_angstrom": 11.738, "positions_angstrom": {"N": [[7.314, 10.233, 6.102], [7.252, 4.293, 10.678], [3.718, 2.541, 6.827], [5.87, 5.401, 8.082], [10.562, 7.418, 8.685], [4.518, 0.325, 9.808], [6.403, 3.282, 6.268], [8.422, 8.208, 4.61], [11.491, 3.868, 5.104], [7.039, 5.982, 5.515], [8.382, 10.347, 8.575], [9.864, 6.088, 6.088], [1.762, 4.143, 10.067], [5.634, 2.763, 8.947], [9.257, 11.114, 4.243], [3.98, 2.635, 11.264], [3.012, 5.321, 7.877], [9.041, 5.453, 8.734], [4.429, 4.987, 5.637], [7.486, 1.129, 5.046], [10.051, 9.782, 6.433], [11.009, 6.172, 3.47], [8.05, 7.798, 7.453], [0.266, 5.064, 7.636], [6.617, 1.597, 11.279], [4.504, 5.114, 10.16], [5.668, 0.562, 7.157], [4.194, 7.735, 8.854], [3.104, 4.82, 0.913], [1.36, 6.856, 9.516]], "Si": [[0.101, 11.385, 11.205], [2.79, 1.019, 6.883], [8.383, 10.475, 10.284], [8.913, 0.619, 1.464], [11.244, 2.305, 4.19], [10.343, 11.092, 2.848], [10.068, 2.454, 9.629], [11.717, 5.475, 1.964], [10.115, 1.411, 7.34], [3.563, 3.704, 2.251], [1.967, 9.309, 6.325], [5.412, 2.282, 7.292], [5.956, 4.367, 9.502], [11.526, 7.386, 10.143], [9.081, 2.954, 1.629], [2.209, 10.038, 8.644], [8.761, 9.807, 5.245], [4.406, 11.428, 8.167], [9.235, 1.026, 5.005], [5.227, 9.204, 8.732], [4.805, 11.046, 4.017], [0.984, 4.726, 6.009], [8.051, 8.285, 10.967], [10.484, 5.895, 7.728], [6.938, 2.723, 4.68], [4.301, 9.678, 0.743], [9.683, 0.528, 11.032], [10.288, 5.951, 0.074], [6.091, 9.611, 10.935], [3.302, 4.219, 11.022], [0.77, 2.678, 9.96], [0.238, 11.105, 8.925], [11.434, 3.058, 1.919], [11.54, 9.73, 5.524], [0.937, 1.652, 0.371], [2.657, 11.217, 5.006], [8.498, 4.049, 3.628], [9.004, 7.673, 1.251], [7.45, 7.84, 3.124], [8.81, 7.229, 8.927], [5.121, 8.939, 2.915], [10.306, 5.113, 4.663], [11.622, 7.826, 3.867], [0.392, 9.139, 0.009], [1.557, 5.322, 8.799], [3.24, 11.341, 10.796], [6.009, 4.973, 6.42], [8.965, 4.513, 10.204], [0.73, 1.44, 7.923], [2.575, 8.219, 0.227], [3.45, 7.19, 3.353], [6.829, 5.686, 3.756], [8.351, 7.011, 5.937], [10.866, 8.971, 1.954], [7.161, 3.106, 0.29], [7.296, 9.362, 7.611], [5.182, 1.803, 10.302], [2.616, 8.071, 9.671], [6.759, 0.139, 0.534], [5.778, 2.774, 2.403], [4.483, 5.204, 3.906], [9.902, 10.832, 7.819], [3.221, 1.676, 0.846], [4.976, 0.537, 2.01], [4.37, 6.031, 8.682], [2.262, 6.257, 1.491], [0.455, 0.055, 4.266], [6.414, 11.657, 5.709], [1.813, 7.206, 5.074], [3.184, 4.19, 6.544]]}}, "run_times": ["melt and quenches on learned NEPs in LAMMPS, and an anneal on PET-MAD-S 1.6, 6 runs (100 atoms): 3,527 to 4,687 s each on 4 vCPUs (AMD EPYC).", "r²SCAN+rVV10 relaxation in VASP, 6 runs (100 atoms): 649 to 1,143 s each on 16 vCPUs (AMD EPYC).", "r²SCAN response to a field in VASP, 3 runs (100 atoms): 1,635 to 2,442 s each on 16 vCPUs (AMD EPYC).", "r²SCAN+rVV10 force constants in VASP, 3 runs (100 atoms): 531 to 884 s each on 16 vCPUs (AMD EPYC).", "r²SCAN+rVV10 elastic constants in VASP, 6 runs (100 atoms): 870 to 2,268 s each on 16 vCPUs (AMD EPYC).", "HSE06 levels in VASP, 4 runs (100 atoms): 92 to 138 s each on 16 vCPUs (AMD EPYC).", "r²SCAN optical spectrum in VASP, 4 runs (100 atoms): 573 to 886 s each on 16 vCPUs (AMD EPYC).", "r²SCAN response to a field in VASP, with no result: 6,929 s on 16 vCPUs (AMD EPYC)."]}